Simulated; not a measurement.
{"formula": "C16H12I2N4", "space_group": "P2_1/c", "property": "Bader charges", "method": {"name": "r²SCAN+rVV10, with Bader's analysis of the density", "program": "our DFT code", "known_error": "In our tests on over 100 crystals, our DFT code's and VASP's mean charges of an element differed by 0.01 e in the median, and by about 0.3 e at most, in perchlorates, where our DFT code's match a calculation with all the electrons."}, "notes": ["Sites are numbered by element in the order of the structure's list, and are given only where an element's atoms differ by 0.05 e or more.", "A Bader charge is not an oxidation state: in a salt it's usually smaller, and in an alloy it also counts how the atoms share the space.", "Our own script averages the atoms' charges, and gives any maximum of the density on a bond between two like atoms of a non-metal or metalloid to those atoms.", "The values leave out spin–orbit coupling."], "caution": "The crystal's structure or ground state is in some doubt; see the notes after the results.", "values": {"mean_charges_e": {"C": 0.14, "H": 0.08, "N": -0.89, "I": 0.18}, "charges_of_unlike_sites_e": {"C1": -0.01, "C2": -0.28, "C3": -0.01, "C4": 0.57, "C5": -0.02, "C6": 0.56, "C7": 0.36, "C8": -0.02, "N1": -1.29, "N2": -0.49}, "mean_basin_volumes_Å3": {"C": 10.6, "H": 6.6, "N": 14.7, "I": 43.6}}, "structure": {"cell": {"a": 10.03, "b": 9.406, "c": 8.608, "beta": 103.38}, "sites": [["C", "4e", 0.0084, 0.1143, 0.1043], ["C", "4e", 0.0693, 0.0045, 0.8781], ["C", "4e", 0.0778, 0.1192, 0.982], ["C", "4e", 0.2615, 0.5955, 0.8163], ["C", "4e", 0.3162, 0.6184, 0.6846], ["C", "4e", 0.3814, 0.1122, 0.3782], ["C", "4e", 0.4083, 0.519, 0.6503], ["C", "4e", 0.4412, 0.0998, 0.2491], ["H", "4e", 0.0173, 0.2032, 0.1862], ["H", "4e", 0.1383, 0.2125, 0.9699], ["H", "4e", 0.1891, 0.6707, 0.8464], ["H", "4e", 0.2884, 0.7111, 0.6094], ["H", "4e", 0.4062, 0.2023, 0.4588], ["H", "4e", 0.5132, 0.178, 0.2262], ["N", "4e", 0.2935, 0.0168, 0.4125], ["N", "4e", 0.465, 0.5497, 0.5187], ["I", "4e", 0.173, 0.0113, 0.6912]], "relaxed_in": "r²SCAN+rVV10", "starting_structure": "a measured one from the Crystallography Open Database"}, "ground_state": {"method": "r²SCAN+rVV10", "program": "our DFT code", "energy_above_hull_meV_per_atom": 347, "magnetic_order": "none"}, "notes_on_the_results": {"notes": ["The remaining notes are on the crystal's structure and ground state.", "Its volume ends 9% smaller than in the measured structure from which it began. The calculation leaves out thermal and zero-point expansion.", "In our tests on crystals of molecules, so narrow a gap in r²SCAN+rVV10 was typically 25 to 40% narrower than HSE06's, which may itself be too narrow."]}, "run_times": {"this_property": ["Our DFT code, r²SCAN+rVV10 single point with Bader charges (68 atoms, 60 k-points): 54 s on 16 vCPUs (Intel Xeon)."]}}